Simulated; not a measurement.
{"formula": "LaAuSbS", "space_group": "R-3m", "property": "electric field gradients and quadrupole couplings", "method": {"name": "r²SCAN+rVV10", "program": "dft", "known_error": "These runs use's own PAW data, which differ from the ground state's."}, "notes": ["The gradients are for atoms at rest. Vzz is the tensor's principal value of largest size. A coupling is the size of eQVzz/h, for the isotope's tabulated quadrupole moment Q (Stone, IAEA, INDC(NDS)-0833, 2021).", "Spin–orbit coupling is left out, which can move the gradients at and beside Au and Sb. In our tests it moved some heavy elements' by next to nothing, and Bi's in Bi₂Se₃ by over half."], "caution": "Some of these results are doubtful; see the notes after them.", "values": {"sites": {"La": {"Vzz_1e21_V_per_m2": 1.94, "asymmetry": 0.0, "isotope": "139La", "quadrupole_coupling_size_MHz": 9.66, "highest_NQR_line_MHz": 2.07}, "Au": {"Vzz_1e21_V_per_m2": 19.7, "asymmetry": 0.0, "Vzz_axis": "along c (towards a neighbouring Sb)", "isotope": "197Au", "quadrupole_coupling_size_MHz": 260, "highest_NQR_line_MHz": 130}, "Sb": {"Vzz_1e21_V_per_m2": 18.6, "asymmetry": 0.0, "isotope": "121Sb", "quadrupole_coupling_size_MHz": 245, "highest_NQR_line_MHz": 73.4}, "S": {"Vzz_1e21_V_per_m2": 0.48, "asymmetry": 0.0, "isotope": "33S", "quadrupole_coupling_size_MHz": 0.808, "highest_NQR_line_MHz": 0.404}}}, "structure": {"cell": {"a": 4.643, "c": 34.232}, "sites": [["La", "6c", 0, 0, 0.1107], ["Au", "6c", 0, 0, 0.3791], ["Sb", "6c", 0, 0, 0.2941], ["S", "6c", 0, 0, 0.1967]], "relaxed_in": "r²SCAN+rVV10", "starting_structure": "a calculated one from the Alexandria database"}, "ground_state": {"method": "r²SCAN+rVV10", "program": "dft", "energy_above_hull_meV_per_atom": 135, "magnetic_order": "none"}, "notes_on_the_results": {"notes": ["By Löwdin's projections in the DFT code, Au's d orbitals hold 9.63 electrons, and dxy + dx²−y² − (dxz + dyz)/2 − dz² is +0.01, with z along the axis of Vzz. These counts move charge from anions to cations, so they compare only between sites with like neighbours, and to about 0.03 electron. A positive imbalance makes Vzz more positive, but uneven p orbitals, which aren't counted, often outweigh it.", "The gradient at Au is less sure than the known error says. Those of linear gold(I) were 11 to 38% too small, and those of square-planar gold(III) up to 1.9 mm/s off, most of all where the measured one is near zero.", "At La, Sb and S, a coarser mesh of k-points may change the gradient by up to a quarter, or by 0.04 × 10²¹ V/m² where it is small."]}, "run_times": {"this_property": ["r²SCAN+rVV10 single point with electric field gradients (8 atoms, 2,700 k-points): 85 s on 4 vCPUs (Intel Xeon).", "r²SCAN+rVV10 single point with electric field gradients on a coarser k-mesh as a check (8 atoms, 968 k-points): 19 s on 4 vCPUs (Intel Xeon).", "r²SCAN+rVV10 single point (8 atoms, 512 k-points): 43 s on 4 vCPUs (AMD EPYC).", "Together these used 9.8 vCPU-minutes."]}}